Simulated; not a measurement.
{"formula": "GdPuH2I4", "space_group": "P-6m2", "property": "effective masses", "method": {"name": "r²SCAN+rVV10 without spin–orbit coupling or phonons, as the bare bands' conductivity masses, averaged over each edge's carriers at 300 K", "program": "The DFT code and BoltzTraP2 26.3.1"}, "notes": ["A carrier's mass is the harmonic mean over directions.", "The distance to the next band is the least at one k-point, among the states within 0.1 eV of the edge.", "The masses are averaged over magnetic domains.", "The moments are held in their order, which a real crystal may have lost at 300 K. Another order, even of nearly the same energy, can halve or double a heavy mass.", "Values are capped at 50 mₑ. A heavier mass is only rough, and the interpolation's noise can make it far too light.", "In reality an actinide's 5f bands are much changed by spin–orbit coupling and by correlation, which are left out, so the figures for any edge that is made of them are only a rough guide.", "The remaining notes are on the crystal's structure and ground state.", "A partly filled 5f shell has several states in r²SCAN, and a calculation can end in one that is up to 0.1 eV per atom above the lowest, with another gap and another ranking of the magnetic orders.", "r²SCAN puts the filled 5f levels of plutonium too high and the empty ones too low, so the real gap may be much wider than r²SCAN's, as it was by 1.5 to 2 eV in our tests of three dioxides. Spin–orbit coupling, which is left out, splits the 5f bands of plutonium, and may change the band gap markedly.", "r²SCAN+rVV10 can choose the wrong magnetic order, or give one to a crystal that really has none."], "caution": "Some of these results are doubtful; see the notes after them.", "structure": {"cell": {"a": 4.045, "c": 15.452}, "sites": [["Gd", "1a", 0, 0, 0], ["Pu", "1b", 0, 0, 0.5], ["H", "1c", "1/3", "2/3", 0], ["H", "1f", "2/3", "1/3", 0.5], ["I", "2h", "1/3", "2/3", 0.3604], ["I", "2i", "2/3", "1/3", 0.1368]], "relaxed_in": "r²SCAN+rVV10", "starting_structure": "a calculated one from the Open Quantum Materials Database"}, "values": {"electron_mass_mₑ": 9.4, "electron_masses_by_direction_mₑ": {"in the ab plane": 6.3, "along c": "over 50"}, "electron_density_of_states_mass_mₑ": 5.5, "effective_density_of_conduction_states_at_300_K_per_cm3": 3.3e+20, "distance_to_the_next_conduction_band_of_its_spin_eV": 0.13, "hole_mass_mₑ": "over 50", "hole_masses_by_direction_mₑ": {"in the ab plane": "over 50", "along c": "over 50"}, "hole_density_of_states_mass_mₑ": 19, "effective_density_of_valence_states_at_300_K_per_cm3": 2.1e+21, "distance_to_the_next_valence_band_of_its_spin_eV": 0.14}, "ground_state": {"method": "r²SCAN+rVV10", "program": "dft", "energy_above_hull_meV_per_atom": 0, "magnetic_order": "antiferromagnetic"}, "notes_on_the_results": {"notes": ["Electrons: 6.26 mₑ in the ab plane and 1000 along c, with a harmonic mean of 9.37. Their density-of-states mass, with all bands and valleys, is 5.55 mₑ. At the edge's own wavevector, the next band of its spin lies 0.21 eV higher. Among the states within 0.1 eV of the edge, that vertical distance falls to about 0.13 eV.", "Holes: 82 mₑ in the ab plane and 4800 along c, with a harmonic mean of 120. Their density-of-states mass, with all bands and valleys, is 19.1 mₑ. At the edge's own wavevector, the next band of its spin lies 0.36 eV lower. Among the states within 0.1 eV of the edge, that vertical distance falls to about 0.14 eV.", "HSE06 puts a band edge in another valley, so the masses may differ from these.", "The gap of these bands, 0.67 eV, is well under HSE06's, 2.78, so their edges may be other states than the real ones, or have other shapes.", "The magnetic cell is twice as large as the crystal's primitive cell. That folds the bands, so the next band can be the same one, brought from another wavevector.", "The remaining notes are on the crystal's structure and ground state.", "The ground state's moments on plutonium are the spins alone, without the orbital moments that spin–orbit coupling brings. The real moments on plutonium, and their order, may be quite different, or they may vanish.", "In its magnetic order, a distortion shifts atoms by up to 0.01 Å, which is averaged out in the structure that is given."], "on_the_method": {"known_error": "We have no test on magnets or on bands as narrow as its electrons' and holes', whose masses depend strongly on the functional, and whose real carriers often hop as small polarons."}}, "run_times": {"this_property": ["r²SCAN+rVV10 single point with band energies, 5 runs (16 atoms, 216 k-points, spin-polarised): from 3.5 min (bands at 36 k-points) to 13 min (bands at 320 k-points) on 16 vCPUs (Intel Xeon), summing to 44 min.", "BoltzTraP2, band interpolation and Boltzmann transport (16 atoms, 10 bands, 46 irreducible k-points): 3 s on 4 vCPUs (Intel Xeon).", "Together these used 12 vCPU-hours."]}}